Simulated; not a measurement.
{"formula": "Pd8GaTe2", "space_group": "Immm", "property": "electric field gradients and quadrupole couplings", "method": {"name": "r²SCAN", "program": "our DFT code", "known_error": "In our tests on 74 crystals, 83 quadrupole couplings of various elements lay typically 10% from the measured ones, and within 25% four times in five, though small ones can be far off."}, "notes": ["The gradients are for atoms at rest. Vzz is the tensor's principal value of largest size. A coupling is the size of eQVzz/h, for the isotope's tabulated quadrupole moment Q (Stone, IAEA, INDC(NDS)-0833, 2021). A site's number counts its element's sites in the structure's order.", "Spin–orbit coupling is left out, which can move the gradients at and beside Te. In our tests it moved some heavy elements' by next to nothing, and Bi's in Bi₂Se₃ by over half."], "caution": "Some of these results are doubtful; see the notes after them.", "structure": {"cell": {"a": 4, "b": 7.634, "c": 12.135}, "sites": [["Pd", "4g", 0, 0.3013, 0], ["Pd", "4i", 0, 0, 0.1268], ["Pd", "8l", 0, 0.244, 0.3349], ["Ga", "2b", 0, 0.5, 0.5], ["Te", "4j", 0.5, 0, 0.3221]], "relaxed_in": "r²SCAN", "starting_structure": "a calculated one from the Alexandria database"}, "values": {"sites": {"Pd1": {"Vzz_1e21_V_per_m2": 0.97, "asymmetry": 0.08, "isotope": "105Pd", "quadrupole_coupling_size_MHz": 15.4, "highest_NQR_line_MHz": 4.62}, "Pd2": {"Vzz_1e21_V_per_m2": -5.68, "asymmetry": 0.47, "isotope": "105Pd", "quadrupole_coupling_size_MHz": 90.7, "highest_NQR_line_MHz": 26.2}, "Pd3": {"Vzz_1e21_V_per_m2": 4.37, "asymmetry": 0.23, "isotope": "105Pd", "quadrupole_coupling_size_MHz": 69.7, "highest_NQR_line_MHz": 20.7}, "Ga": {"Vzz_1e21_V_per_m2": 5.32, "asymmetry": 0.67, "Vzz_axis": "along b", "isotope": "69Ga", "quadrupole_coupling_size_MHz": 22.0, "highest_NQR_line_MHz": 11.8}, "Te": {"Vzz_1e21_V_per_m2": -2.4, "asymmetry": 0.75}}}, "ground_state": {"method": "r²SCAN", "program": "our DFT code", "energy_above_hull_meV_per_atom": 49, "magnetic_order": "none"}, "notes_on_the_results": {"notes": ["By Löwdin's projections, Ga's p orbital along the axis of Vzz holds 0.72 electrons, and the two across it 0.71 each on average. These counts move charge from anions to cations, so they compare only between sites with like neighbours, and to about 0.03 electron. In our tests an imbalance of under 0.2 electron followed the gradient poorly.", "The gradient at Pd1, Pd2 and Pd3 is what is left of large parts that cancel. In our repeats of gradients over 0.3 × 10²¹ V/m² that passed our other checks, our DFT code's and VASP's sizes differed by over a quarter at 3 of 36 sites of Pd and 12 of 55 of Pt.", "At Pd1, Pd2, Pd3 and Te, a coarser mesh of k-points may change the gradient by up to a quarter, or by 0.04 × 10²¹ V/m² where it is small.", "The remaining notes are on the crystal's structure and ground state.", "Another structure of this formula, one from Alexandria in space group C2/m, lies 28 meV per atom below the crystal."]}, "run_times": {"this_property": ["Our DFT code, r²SCAN single point with electric field gradients, 2 runs (11 atoms): 13 s (540 k-points) and 22 s (1,080 k-points) on 16 vCPUs (Intel Xeon).", "Our DFT code, r²SCAN single point (11 atoms, 540 k-points): 23 s on 16 vCPUs (Intel Xeon).", "Together these used 15 vCPU-minutes."]}}